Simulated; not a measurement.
{"formula": "Sc2Se3", "space_group": "Fddd", "property": "point defect", "of": {"defect": "F on Se's site", "site": ["Se", "32h", 0.1198, 0.3722, 0.2066]}, "method": {"name": "r²SCAN supercell at one k-point, searched from several starting structures in PBEsol, corrected for its size, and set against HSE06's band edges", "program": "VASP 6.6.1, with our DFT code for the band edges and the permittivity, and pydefect 0.10.1 for the correction", "known_error": "Twenty donors' levels were 0.15 eV from measured ones on average, but the seven deeper than 0.1 eV were 0.4 off and the worst 1.4; formation energies were 0.5 eV off for Schottky and Frenkel pairs, nearly all in halides, and a like calculation of neutral oxygen vacancies was 0.8 eV off."}, "notes": ["Charges from +1 to −1 were calculated, in a supercell of 60 atoms whose images lie 10.9 Å apart. There, at one mean-value k-point, away from Γ, VASP relaxed nine defect structures with PBEsol, and then, with r²SCAN, the best at each charge that the defect held. A relaxation stops, often at its first step in the second functional, once it is predicted to gain under 4 meV more in the first or 8 meV in the second, and that gain is counted. One that runs out of steps may have up to 50 meV left. The size correction (after Kumagai and Oba) uses a static permittivity of 21 to 22 by axis. Of two sites it is on the one that is lowest at a charge of +1, by 0.04 eV in PBEsol. Its other charges were started only there, and on another site its levels may differ.", "Only the nearest neighbours are listed, so longer bonds may be left out."], "caution": "Some of these results are doubtful; see the notes after them.", "structure": {"origin_choice": 2, "cell": {"a": 7.724, "b": 10.88, "c": 23.077}, "sites": [["Sc", "16g", 0.125, 0.125, 0.042], ["Sc", "16g", 0.125, 0.125, 0.3762], ["Se", "16e", 0.3704, 0.125, 0.125], ["Se", "32h", 0.1198, 0.3722, 0.2066]], "relaxed_in": "r²SCAN", "starting_structure": "a calculated one from the Materials Project"}, "values": {"host_band_gap_eV": 1.46, "stable_charges": [1, 0], "further_charges_may_be_stable": true, "transition_levels": [{"charges": "+1/0", "above_valence_band_eV": 1.44, "below_conduction_band_eV": 0.02, "kind": "shallow donor"}], "formation_energy_with_fermi_level_at_valence_band_top_eV": {"+1": -0.23, "0": 1.21}, "formation_energy_with_fermi_level_in_mid_gap_eV": 0.5, "growth_for_these_energies": {"favours_the_defect": "most", "chemical_potentials_from_elements_at_0_K_eV": {"F": -5.05, "Se": -2.03}, "in_equilibrium_with": ["solid Sc₃Se₄ (structure by analogy)", "solid ScF₃ from the Materials Project"]}}, "ground_state": {"method": "r²SCAN", "program": "our DFT code", "energy_above_hull_meV_per_atom": 0, "magnetic_order": "none"}, "notes_on_the_results": {"notes": ["Aligned by the mean electrostatic potential, HSE06's valence-band top lies 0.20 eV below r²SCAN's, and its conduction-band bottom 0.27 eV above r²SCAN's, whose gap is 0.99 eV with the supercell's settings. Unless it is said below, a deep level stays put while those edges move, so its depth changes by that edge's shift.", "The level (+1/0) is shallow: no deeper state of its electron was found by a search that began in PBEsol, and a hydrogen-like model with a calculated band mass of 0.52 free-electron masses binds it by roughly 0.016 eV.", "At a charge of +1, it has 2 Sc at 2.15 Å, where Se had 4 Sc at 2.69 to 2.73 Å (of which 2 Sc are now 2.96 to 3.15 Å away), and lies 0.7 Å off the site.", "At a charge of −1 the extra electrons spread widely from each of the search's usual starting structures that settled in PBEsol, whose conduction band lies too low. So four distorted starting structures were relaxed again at a k-point where that band lies 0.21 eV higher. None gave a settled structure with those electrons localised in the gap. A DX centre isn't ruled out.", "F₂ is taken as no richer than at 1000 K and 1 bar, and all else is at 0 K. With the Fermi level less than 0.23 eV above the valence-band top its energy is below zero, so it would form until it had pushed the Fermi level back.", "The remaining notes are on the crystal's structure and ground state.", "At its size, the gap in r²SCAN is typically 20 to 40% too narrow, by our tests, and can be under half the real one."]}, "run_times": {"this_property": ["Our DFT code, r²SCAN single point (20 atoms, 25 k-points): 17 s on 4 vCPUs (Intel Xeon Platinum 8488C).", "Our DFT code, HSE06 single point (20 atoms, 32 k-points): 48 min on 32 vCPUs (AMD EPYC).", "Our DFT code, r²SCAN single point with band energies (20 atoms, 63 k-points, bands at 4 k-points): 27 s on 4 vCPUs (AMD EPYC).", "Our DFT code, r²SCAN DFPT Γ-point phonons, permittivity and Born charges with their ground state (20 atoms, 48 k-points, further k-points of its own for the field's response): 8 s on one H100 GPU.", "pydefect, finite-size charge corrections, 8 runs: 2 to 3 s each on 4 vCPUs (AMD EPYC), summing to 23 s.", "Its runs, timed or not, include those on the perfect crystal, and any on an element, but not those behind its hull of competing phases."]}}